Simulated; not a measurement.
{"formula": "LiSi2N3", "space_group": "Cmc2_1", "property": "relaxed structure and formation energy", "method": {"name": "r²SCAN", "program": "dft", "known_error": "On compounds other than oxides and halides in our tests, it missed measured formation enthalpies by 0.06 eV per atom and volumes by 1.6% on average. Its competing phases and elements may have used any of our builds. Put on one zero, their energies agreed within 0.13 meV per atom in nine of ten, but about one magnetic run in fifty ended in another state."}, "notes": ["A learned potential took the relaxation's first steps, and DFT finished it. No distortion of lower symmetry was looked for, except any that an order of spins or orbitals brings, so the crystal may be unstable against one.", "The hull is built from a list of measured and predicted phases of these elements, in the same method. Most of those were relaxed by a learned potential and then loosely by DFT, which in a few left the potential's cell as it was.", "A label such as N1 counts that element's sites, in the structure's order.", "The formation energy is relative to bcc Li, diamond Si and N₂ molecules.", "Our list of phases has no other structure of this formula, so none was compared.", "The gap in r²SCAN is typically 20 to 30% too narrow, by our tests."], "values": {"formation_energy_eV_per_atom": -1.322, "energy_above_hull_meV_per_atom": 0, "cohesive_energy_eV_per_atom": 5.54, "band_gap_eV": 5.75, "gap_is_direct": false, "least_direct_gap_eV": 6.2, "density_g_per_cm3": 3.0, "volume_Å3_per_atom": 9.69, "magnetic_order": "none", "dimensions_of_bonding": 3, "is_polar": true, "nearest_neighbours_Å": {"Si–N": 1.68, "Li–N": 2.06}, "neighbours": {"Li": "5 N (4 at 2.06 to 2.20 and 1 at 2.73 Å) [5 more N at 3.25 to 3.31 Å]", "Si": "4 N (1 at 1.68 and 3 at 1.76 Å) [SiN₄ tetrahedron, angles 106 to 114°]", "N1": "2 Si at 1.68 Å (131° apart) and 3 Li (1 at 2.06, 1 at 2.10 and 1 at 2.73 Å)", "N2": "3 Si at 1.76 Å and 1 Li at 2.20 Å"}, "shortest_distances_of_other_pairs_Å": {"Li–Li": 2.92, "Li–Si": 2.94, "Si–Si": 2.95}, "lowest_mixture_of_other_formulas": [{"formula": "Si3N4", "space_group": "P6_3/m", "share_of_atoms": 0.583, "formation_energy_eV_per_atom": -1.283, "structure_is_from": "the Materials Project"}, {"formula": "Li2SiN2", "space_group": "I-42d", "share_of_atoms": 0.417, "formation_energy_eV_per_atom": -1.118, "structure_is_from": "our own calculations"}], "energy_above_that_mixture_meV_per_atom": -108}, "measured": ["The measured optical gap is 6.4 eV, the energy of exciton creation, at an unstated temperature, by diffuse reflectance, taken here to be of the form with space group Cmc2_1 (quoted by ten Kate et al., Journal of Materials Chemistry C, 2017).", "The measured activation energy for migration of its Li atoms is 0.663 eV, of conduction, which may include making defects (quoted by Schnick and Luecke, Solid State Ionics, 1990).", "Measured: band gap 6.4 eV (powder)."], "structure": {"cell": {"a": 9.206, "b": 5.286, "c": 4.778}, "sites": [["Li", "4a", 0, 0.159, 0], ["Si", "8b", 0.1658, 0.3366, 0.4875], ["N", "4a", 0, 0.2255, 0.5666], ["N", "8b", 0.1981, 0.3606, 0.126]], "relaxed_in": "r²SCAN", "before_relaxation": {"source": "a calculated one from the Materials Project", "space_group": "Cmc2_1", "cell": {"a": 9.199, "b": 5.283, "c": 4.778}, "sites": [["Li", "4a", 0, 0.1571, 0], ["Si", "8b", 0.1658, 0.3364, 0.4896], ["N", "4a", 0, 0.2252, 0.5692], ["N", "8b", 0.1979, 0.3606, 0.1281]]}}, "notes_on_the_results": {"notes": ["Through its 5 N, Li shares edges with 2 Li and 2 Si, and corners with 2 Li (Li–N–Li 163°) and 8 Si. Through its 4 N, Si shares an edge with 1 Li, and corners with 4 Li and 7 Si (Si–N–Si 114 to 131°).", "The relaxed crystal is itself among the listed phases, one from the Materials Project, and the Materials Project or the COD lists a sample in its space group.", "No moments survive from a start with parallel spins.", "The band gap is indirect, from a point near k = (0.11, 0, 0.43) to Γ. The least direct gap lies at a point near k = (0.22, 0.44, 0.33). Here k is in the reciprocal axes of the conventional cell."]}, "run_times": {"relaxation_and_ground_state": ["r²SCAN single point, 2 runs (12 atoms): 10 s (96 k-points, spin-polarised) and 11 s (336 k-points) on 4 vCPUs (AMD EPYC).", "r²SCAN relaxation (12 atoms, 96 k-points, 5 steps): 10 s on 4 vCPUs (AMD EPYC).", "r²SCAN single point with band energies, 2 runs (12 atoms, 96 k-points): 7 s (bands at 31 k-points) and 10 s (bands at 115 k-points) on 4 vCPUs (AMD EPYC).", "Together these used 3.2 vCPU-minutes."]}}